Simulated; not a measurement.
{"formula": "FeSi4As4", "space_group": "P1", "property": "point defect", "of": {"defect": "Sn on As's site", "site": ["As", "1a", 0.3335, 0.2321, 0.7744]}, "method": {"name": "HSE06 supercell at one k-point, with the atoms held where r²SCAN left them after a search in PBEsol, and corrected for its size", "program": "VASP 6.6.1, with our DFT code for the band gap and the permittivities, and pydefect 0.10.1 for the correction"}, "notes": ["Only the nearest neighbours are listed, so longer bonds may be left out.", "The remaining notes are on the crystal's structure and ground state.", "r²SCAN puts the magnetic metals Cr, Fe and Co too low in energy beside many of their compounds, so one that has been made can seem unstable, most of all where that element is among its competing phases.", "The gap in r²SCAN is typically 20 to 30% too narrow, by our tests."], "values": {"host_band_gap_eV": 1.75}, "structure": {"cell": {"a": 5.073, "b": 5.781, "c": 6.3, "alpha": 85.16, "beta": 68.42, "gamma": 70.17}, "sites": [["Fe", "1a", 0, 0, 0], ["Si", "1a", 0.2402, 0.3536, 0.4351], ["Si", "1a", 0.3345, 0.6206, 0.8926], ["Si", "1a", 0.6936, 0.7943, 0.2132], ["Si", "1a", 0.8551, 0.98, 0.7082], ["As", "1a", 0.1617, 0.0223, 0.3142], ["As", "1a", 0.3335, 0.2321, 0.7744], ["As", "1a", 0.6372, 0.4163, 0.1194], ["As", "1a", 0.7621, 0.6573, 0.5694]], "relaxed_in": "r²SCAN", "starting_structure": "a calculated one from the Alexandria database"}, "ground_state": {"method": "r²SCAN", "program": "our DFT code", "energy_above_hull_meV_per_atom": 82, "magnetic_order": "none"}, "notes_on_the_results": {"notes": ["Charges from +1 to −1 were calculated, in a supercell of 54 atoms whose images lie 9.8 Å apart. There, at one mean-value k-point, away from Γ, VASP relaxed ten defect structures with PBEsol, and then, with r²SCAN, the best at each charge that the defect held. A relaxation stops, often at its first step in the second functional, once it is predicted to gain under 4 meV more in the first or 8 meV in the second, and that gain is counted. One that runs out of steps may have up to 50 meV left. The size correction (after Kumagai and Oba) uses a static permittivity of 18 to 21 by axis. Of three sites it is on the one that is lowest at a charge of −1, by 0.15 and 0.35 eV in PBEsol. Its other charges were started only there, and on another site its levels may differ. Of the four sites that As has, only three were calculated.", "VASP then ran HSE06 on three of the defect's structures and on the perfect cell, with the atoms held. Those are the states that were stable in r²SCAN or might become so, and the hybrid hasn't tested any other charge. The valence-band top is the perfect cell's highest level, moved by r²SCAN's step from its k-point to the true top, and the gap of 1.7 eV is HSE06's by our DFT code.", "As the Fermi level rises through the gap, the defect's charge goes from +1 to 0, then −1. (+1/0) lies 0.06 eV above the valence-band top and 1.69 eV below the conduction-band bottom. (0/−1) lies 1.06 eV above the valence-band top and 0.69 eV below the conduction-band bottom.", "Counting from the valence-band top, the study from r²SCAN's energies, in the same gap, has (+1/0) at 0.47 eV; (0/−1) at 0.95 eV.", "At a charge of −1, it has 3 Si at 2.51 to 2.55 Å and 1 Fe at 2.55 Å, where As had 3 Si at 2.36 to 2.44 Å and 1 Fe at 2.48 Å. At a charge of 0, with one unpaired electron and 78% of the atoms' spin on one Fe, it has 1 Fe at 2.49 Å and 3 Si at 2.52 to 2.62 Å, where As had 3 Si at 2.36 to 2.44 Å and 1 Fe at 2.48 Å. At a charge of +1, it has 1 Fe at 2.48 Å and 3 Si at 2.53 to 2.76 Å, where As had 3 Si at 2.36 to 2.44 Å and 1 Fe at 2.48 Å.", "The level (+1/0) lies so near the valence-band top that the charge +1 may not be stable. HSE06 may make the gap of a non-magnetic compound of Fe far too wide, as it does pyrite's by over 1 eV, so levels may lie nearer one edge or both than is given."], "on_the_method": {"known_error": "Only two deep acceptors' levels were checked, which were 0.06 and 0.13 eV deeper than measured."}}, "run_times": {"this_property": ["Our DFT code, r²SCAN single point (9 atoms, 75 k-points): 14 s on 4 vCPUs (AMD EPYC).", "Our DFT code, HSE06 single point with band energies (9 atoms, 120 k-points, bands at 8 k-points): 4.3 min on 16 vCPUs (AMD EPYC).", "Our DFT code, r²SCAN single point with band energies (9 atoms, 150 k-points, bands at 4 k-points): 14 s on 4 vCPUs (AMD EPYC).", "Our DFT code, r²SCAN DFPT Γ-point phonons, permittivity and Born charges with their ground state (9 atoms, 150 k-points, further k-points of its own for the field's response): 55 s on 16 vCPUs (AMD EPYC).", "pydefect, finite-size charge corrections, 12 runs: 2 to 3 s each on 4 vCPUs (AMD EPYC), summing to 26 s.", "Its runs, timed or not, include those on the perfect crystal, and the semilocal search for the defect's structures."]}}